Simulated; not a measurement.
{"step": "Ru(EtCp)2* → Ru(cyclo[C(CHCH3)CHCHCHCH])(EtCp)* + H*", "abbreviations": {"EtCp": "ethylcyclopentadienyl, C7H9"}, "face": "CsCl-type RuSi(110)", "about": "Part of a network of reactions for the thermal atomic layer deposition of RuSi on itself. The slab was cut from the crystal at rev-vdW-DF2's lattice (a = 2.931 Å), and is 6.3 Å thick, with its lowest 50% of atoms held and Ru and Si outermost. In rev-vdW-DF2 it had the lowest surface energy of 8 endings of 5 low-index faces that aren't polar, each in its smallest cell, at chemical potentials midway between those of the film's equilibria with its two neighbouring solids. In rev-vdW-DF2's tests of this slab with Cl, CO and an adatom, a finer k-mesh than the energies' moved an energy of adsorption by up to 0.03 eV (1.5%), a wider cell (where the site was the same) by 0.02 eV (1.1%), and more held layers by 0.04 eV (2.2%), where the percentages are of those energies' mean size. The film is taken to be this form of the crystal, though it may grow in another, or be amorphous.", "method": "Plane-wave PAW DFT in our DFT code. rev-vdW-DF2 made the structures and vibrations, from starts that learned potentials proposed, and r²SCAN+rVV10, optB88-vdW and RPBE are single points on those structures. optB88-vdW is close kin to rev-vdW-DF2, so their agreement shows little, and RPBE has no dispersion, so it binds large fragments too weakly. A star marks what is adsorbed. Each fragment is alone in its cell on a clean face, where a film that grows is crowded and rough. Energies are electronic, with no zero-point energy unless they say so. The slab is Ru56Si56, with its lowest 56 atoms held, in a cell of 1.70 nm² by 27.5 Å, with a dipole correction. Its k-mesh is 2×2 shifted for structures and 3×3 for energies, which are extrapolated from a Gaussian smearing of 0.2 eV. Each energy had a search for lower electronic states. rev-vdW-DF2's also tested for a magnet, and the other methods have spin only where it found one. Wavenumbers are with the slab held still, so by the reduced mass the stretch of a bond to one of its atoms is too low, by up to about half where that atom is much the lighter. Reactants and products are each at their lowest found, and apart, from runs that aren't among those timed here. For a metal complex that any cycle doses, a whole silane, H2, O2, O3 and N2O, that is only among the forms in which it lands from the gas. Free molecules and solids were relaxed in rev-vdW-DF2 too, in cells and meshes of their own, and each method has one cutoff for them and the slab. Atoms count as bonded within 1.22 times the sum of their covalent radii plus 0.1 Å, and hollows of different stacking aren't told apart.", "search": "The learned potential PET-MAD began 18 scans and 40 guesses with the bonds half made, and refined the lowest, which it also tried at 24 other places. Another learned potential climbed from 32 copies of the lowest tops. DFT tried 4 of the lowest paths, and a lower one may exist. Moves between sites and conformers are taken to be faster than the step. One calculator jumped between all these structures, which is the likely cause of any warning on its trajectory's energy.", "known_errors": ["Against 15 barriers of small molecules on Ru, Rh, Ir and NiAl, derived from measurements (three are those of functionals that match molecular beams, one of them RPBE), the mean absolute error was 0.41 eV (46% of the mean size) in rev-vdW-DF2, 0.50 (55%) in r²SCAN+rVV10, 0.35 (39%) in optB88-vdW and 0.16 (18%) in RPBE. On average rev-vdW-DF2 put the 7 from the gas 0.56 eV (77%) too low, the 5 splittings on the surface 0.29 eV (31%) too low and the 3 recombinations 0.28 eV (22%) too high. In rev-vdW-DF2, 29 differences between them of over 0.2 eV (0.87 on average) were 58% off, and 86% had the right sign. So rev-vdW-DF2 missed our pass mark (0.2 eV and 25%, with differences under 50% off and 85% right in sign). RPBE met it. Trends between faces are barely tested. No measured case had a halogen, a precursor or a large ligand, or was on Mo or a silicide.", "In all 26 whole reactions that were checked against tabulated enthalpies (of metal halides, carbonyls and RuO₄), all four methods put the way from the gaseous precursor to the film too far uphill, by a mean 1.6 to 1.9 eV a molecule (47% to 57% of the mean size). Their spread doesn't show this error, and how it's shared among the steps is unknown.", "A random 162 steps were searched again on PET-MAD alone, about three times as hard and from another seed. In rev-vdW-DF2 its top was over 0.1 eV lower (about 14% of a typical barrier) in 24, and that much higher in 11. Only 10 of the lower ones were converged saddles that lead to the products, and those were at most 0.5 eV lower.", "As a test of the program alone, VASP made r²SCAN+rVV10 single points on the same structures for 1099 steps of smaller fragments without spin. Its barriers differed from our DFT code's by a mean 0.004 eV (0.6% of their mean size), and by at most 0.03."], "outcome": "The top is a saddle that was converged on DFT's forces, with a negative curvature along its mode. DFT relaxations from its two sides gave the structures before and after it. Those could stop at 0.05 eV/Å, so either may be a shelf and no true minimum.", "top_above_the_reactants_eV": {"rev-vdW-DF2": 0.84, "r²SCAN+rVV10": 0.87, "optB88-vdW": 0.94, "RPBE": 1.17, "range": "0.33 eV, 35% of their mean size (0.10 eV without RPBE)"}, "top_above_the_free_molecule_eV": {"rev-vdW-DF2": -0.07, "r²SCAN+rVV10": -0.2, "optB88-vdW": -0.08, "RPBE": 1.71, "range": "1.91 eV, 371% of their mean size (0.13 eV without RPBE)", "signs": "differ, but only by RPBE's"}, "reaction_energy_eV": {"rev-vdW-DF2": 0.26, "r²SCAN+rVV10": 0.27, "optB88-vdW": 0.39, "RPBE": 1.62, "range": "1.36 eV, 214% of their mean size (0.13 eV without RPBE)", "signs": "agree"}, "rates": {"about": "By transition-state theory, at kT/h over the highest in free energy of the top and the two sides, with no tunnelling, diffusion or count of equivalent paths. Where two fragments meet, a constant is per site, and is to be multiplied by both coverages. The adsorbate's atoms vibrate harmonically on a rigid slab, with imaginary modes and those under 50 cm⁻¹ raised to that, which understates the entropy of what is loosely bound.", "°C": [200, 300, 400], "forward": {"rev-vdW-DF2_zero_point_change_to_the_top_eV": -0.15, "rev-vdW-DF2_prefactor_over_the_top_at_300_°C_per_s": "1.3e+12", "log10_rate_constant_per_s": {"rev-vdW-DF2": [4.8, 6.1, 7.0], "r²SCAN+rVV10": [4.5, 5.8, 6.8], "optB88-vdW": [3.6, 5.2, 6.2], "RPBE": [-2.6, 0.1, 2.0], "range": [7.4, 6.0, 5.0], "range_without_RPBE": [1.2, 0.9, 0.8]}}, "backward": {"rev-vdW-DF2_zero_point_change_to_the_top_eV": 0.1, "rev-vdW-DF2_prefactor_over_the_top_at_300_°C_per_s": "1.5e+13", "log10_rate_constant_per_s": {"rev-vdW-DF2": [5.9, 7.2, 8.1], "r²SCAN+rVV10": [5.7, 7.0, 7.9], "optB88-vdW": [6.1, 7.4, 8.2], "RPBE": [13.0, 13.1, 13.1], "range": [7.3, 6.1, 5.2], "range_without_RPBE": [0.4, 0.4, 0.3]}}, "from_the_gas": {"about": "Of an ideal gas that is trapped at every collision, and then either leaves or takes this step, on 15 sites a nm².", "collisions_per_site_and_s_at_10_Pa": [4800.0, 4300.0, 4000.0], "log10_chance_per_collision": {"rev-vdW-DF2": [-3.7, -3.9, -4.0], "r²SCAN+rVV10": [-2.2, -2.7, -2.9], "optB88-vdW": [-3.5, -3.7, -3.8], "RPBE": [-26.4, -22.6, -19.8], "range": [24.2, 19.9, 16.9], "range_without_RPBE": [1.5, 1.2, 1.1]}}}, "in_rev-vdW-DF2": {"apart": {"Ru(EtCp)2*": "C to 1 Ru", "Ru(cyclo[C(CHCH3)CHCHCHCH])(EtCp)*": "Ru to 2 Ru and 2 Si; C to 1 Ru (×2)", "H*": "H to 1 Ru"}, "along_the_path": {"before": {"eV_against_the_top_on_the_structures_mesh": -0.82, "parting_C22–H24_Å": 1.14, "bonded": "no bond to the slab"}, "top": {"eV_against_the_top_on_the_structures_mesh": 0.0, "parting_C22–H24_Å": 1.72, "bonded": "C to 1 Ru (×2); H to 1 Ru"}, "after": {"eV_against_the_top_on_the_structures_mesh": -0.1, "parting_C22–H24_Å": 2.22, "bonded": "C to 1 Ru (×2); H to 1 Ru and 1 Si"}}, "at_the_top": {"bonds_to_the_slab_Å": {"C22–Ru(s)": [2.37], "H24–Ru(s)": [1.64], "C32–Ru(s)": [2.48]}, "own_bonds_Å": {"C2–C6": 1.53, "Ru1–C9": 2.19, "C6–C9": 1.5, "Ru1–C10": 2.19, "C9–C10": 1.44, "Ru1–C12": 2.18, "C10–C12": 1.43, "Ru1–C14": 2.18, "C12–C14": 1.44, "Ru1–C16": 2.18, "C9–C16": 1.44, "C14–C16": 1.43, "C18–C22": 1.52, "Ru1–C25": 2.18, "C22–C25": 1.48, "Ru1–C26": 2.21, "C25–C26": 1.44, "Ru1–C28": 2.21, "C26–C28": 1.43, "Ru1–C30": 2.17, "C28–C30": 1.43, "Ru1–C32": 2.19, "C25–C32": 1.46, "C30–C32": 1.45}, "bader_charge_e": -0.09, "bader_charges_e": {"Ru1": 0.62, "C2": 0.03, "C6": 0.07, "C9": -0.08, "C10": -0.11, "C12": -0.1, "C14": -0.1, "C16": -0.11, "C18": 0.03, "C22": -0.08, "C25": -0.09, "C26": -0.11, "C28": -0.09, "C30": -0.11, "C32": -0.22}, "work_function_eV": {"clean": 5.13, "with_it": 4.21}, "d_band_centre_of_the_bonded_atoms_when_clean_eV": -1.32, "largest_move_of_a_slab_atom_Å": 0.17, "wavenumbers_cm-1": "581i 26 29 39 46 59 79 88 92 111 172 174 215 220 226 248 262 326 354 372 382 394 419 440 461 483 491 559 581 593 609 622 653 697 768 792 798 801 812 821 832 846 865 874 877 892 924 967 972 992 1007 1016 1025 1029 1037 1042 1048 1057 1072 1167 1190 1214 1218 1247 1273 1299 1328 1342 1350 1358 1359 1365 1374 1382 1422 1423 1434 1436 1441 1448 1455 1901 2908 2914 2937 2943 2967 2974 2995 3001 3004 3008 3123 3124 3135 3137 3142 3148 3152", "structure_Å": "Ru1 0.00 0.00 4.59; C2 0.25 3.77 3.96; H3 0.77 3.04 3.32; H4 0.97 4.11 4.73; H5 -0.02 4.63 3.34; C6 -0.99 3.15 4.59; H7 -1.74 2.92 3.81; H8 -1.47 3.89 5.26; C9 -0.74 1.90 5.39; C10 0.48 1.54 6.07; H11 1.40 2.11 6.07; C12 0.27 0.28 6.73; H13 1.00 -0.25 7.33; C14 -1.08 -0.13 6.48; H15 -1.55 -1.04 6.85; C16 -1.70 0.86 5.65; H17 -2.72 0.85 5.28; C18 -2.88 -2.16 3.18; H19 -2.90 -1.82 4.23; H20 -2.48 -3.18 3.17; H21 -3.91 -2.21 2.81; C22 -2.05 -1.19 2.35; H23 -2.54 -0.21 2.32; H24 -1.72 -2.46 1.23; C25 -0.64 -1.02 2.77; C26 0.16 -1.94 3.54; H27 -0.17 -2.89 3.93; C28 1.47 -1.39 3.70; H29 2.30 -1.86 4.23; C30 1.52 -0.13 3.03; H31 2.38 0.53 2.95; C32 0.23 0.09 2.41; H33 -0.13 1.06 2.05; Ru(s) -2.11 -1.45 0.00; Ru(s) 0.36 0.18 -0.06"}}, "notes": ["Ru(EtCp)2* is taken as it lands from the gas, with no full bond from its Ru to the slab. A form with one may be much lower, and may be the one in which it lands on another face.", "Whatever has over nine atoms other than H is in a wider cell than the rest. Each energy is taken against its own cell's clean slab.", "In RPBE the reactant lies above the free molecule at this structure, so that method's rates here mean little.", "In RPBE the top lies below the reactants or the products, so the barrier is only the rise to the higher of those."], "run_times": ["a search for a fragment's poses with the learned potential PET-MAD (145 atoms): 1,181 s on 16 vCPUs (AMD EPYC).", "a search for a step's saddles with the learned potential PET-MAD (145 atoms): 1,569 s on 16 vCPUs (AMD EPYC).", "rev-vdW-DF2 search for a saddle and its ends in our DFT code, with the learned potential PET-MAD choosing the steps, 2 runs (145 atoms): 1,168 to 2,314 s each on 16 vCPUs (AMD EPYC, Intel Xeon).", "rev-vdW-DF2 relaxation of a slab in our DFT code (112 atoms): 51 s on 16 vCPUs (AMD EPYC).", "rev-vdW-DF2 single point on a slab in our DFT code, with a search for lower electronic states, 2 runs (112 atoms): 35 to 478 s each on 16 vCPUs (AMD EPYC).", "r²SCAN+rVV10 single point on a slab in our DFT code, with a search for lower electronic states, 2 runs (112 to 145 atoms): 280 to 318 s each on 16 vCPUs (AMD EPYC).", "optB88-vdW single point on a slab in our DFT code, with a search for lower electronic states, 2 runs (112 to 145 atoms): 97 to 137 s each on 16 vCPUs (AMD EPYC, Intel Xeon).", "RPBE single point on a slab in our DFT code, with a search for lower electronic states, 2 runs (112 to 145 atoms): 56 to 106 s each on 16 vCPUs (AMD EPYC, Intel Xeon).", "searches for saddles and their ends with a learned potential, and not DFT (145 atoms): 27 s on one shared H100.", "a run of our DFT code that needed more memory (145 atoms): 942 s on 16 vCPUs (AMD EPYC).", "rev-vdW-DF2 single point on a slab in our DFT code, with a search for lower electronic states (145 atoms): 378 s on 32 vCPUs (AMD EPYC).", "rev-vdW-DF2 force constants of an adsorbate by finite differences in our DFT code, 6 runs (145 atoms): 855 to 2,262 s each on 16 vCPUs (AMD EPYC, Intel Xeon)."]}